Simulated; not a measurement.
{"formula": "Mg7Zr", "space_group": "P-6m2", "property": "plasma frequency and Fermi velocity", "method": {"name": "r²SCAN", "program": "The DFT code and BoltzTraP2 26.3.1", "known_error": "In our tests on 28 metals, its plasma frequencies missed the measured ones by 13% in the median and were mostly too high, most of all in the magnets Fe and FeSn, at 1.7 and 2.6 times the measured."}, "notes": ["BoltzTraP2 interpolated the bands from 616 irreducible k-points. The sums over the Fermi surface are at 300 K, without spin–orbit coupling. The plasma frequency is Drude's, unscreened. All electrons are taken to have one mean free path λ, which isn't calculated. Correlations that make electrons heavier are left out.", "These are the figures of the magnetic order that is given, and can change much with that order.", "The remaining notes are on the crystal's structure and ground state.", "r²SCAN can give a metal moments that are too large, or that the real one lacks, and can choose the wrong order."], "caution": "The crystal's structure or ground state is in some doubt; see the notes after the results.", "values": {"plasma_frequency_eV": 4.08, "rms_fermi_velocity_1e5_m_per_s": 5.03, "resistivity_times_mean_free_path_1e-16_ohm_m2": 16.4, "lowest_plasma_frequency_eV": 3.91, "highest_plasma_frequency_eV": 4.16, "resistivity_times_mean_free_path_along_best_axis_1e-16_ohm_m2": 16.2, "resistivity_times_mean_free_path_along_worst_axis_1e-16_ohm_m2": 16.7, "spin_polarisation_of_current_percent": 5}, "structure": {"cell": {"a": 6.415, "c": 5.059}, "sites": [["Mg", "1a", 0, 0, 0], ["Mg", "3j", 0.4971, 0.5029, 0], ["Mg", "3k", 0.8308, 0.1692, 0.5], ["Zr", "1d", "1/3", "2/3", 0.5]], "relaxed_in": "r²SCAN", "starting_structure": "a calculated one from the Alexandria database"}, "ground_state": {"method": "r²SCAN", "program": "dft", "energy_above_hull_meV_per_atom": 66, "magnetic_order": "ferromagnetic", "kind_of_order_is_decided_in_this_method": false}, "notes_on_the_results": {"notes": ["The plasma frequency is 4.16 eV in the ab plane and 3.91 along c, with a root mean square of 4.08.", "The resistivity times λ is 16.2 × 10⁻¹⁶ Ω m² in the ab plane and 16.7 along c, with a harmonic mean of 16.4.", "The mean plasma frequency is 2.95 eV for the majority spin and 2.81 eV for the minority spin, which add in squares. In these sums the two spins have 0.20 and 0.36 states per eV and atom, with root-mean-square velocities of 6.07 and 4.34 × 10⁵ m/s. With one relaxation time, the current's spin polarisation is 5%, in favour of the majority spin.", "The remaining notes are on the crystal's structure and ground state.", "Another structure of this formula, one from Alexandria in space group I4/mmm, lies 48 meV per atom below the crystal.", "The magnetic order is undecided, since the lowest states are too close to rank with confidence."]}, "run_times": {"this_property": ["r²SCAN single point with band energies, 7 runs (8 atoms, 768 k-points, spin-polarised): from 26 s (bands at 50 k-points) to 86 s (bands at 320 k-points) on 16 vCPUs (Intel Xeon), summing to 5.8 min.", "BoltzTraP2, band interpolation and Boltzmann transport, 4 runs (8 atoms, 14 bands): from 9 s (98 irreducible k-points) to 16 s (616 irreducible k-points) on 4 vCPUs (AMD EPYC), summing to 47 s.", "Together these used 96 vCPU-minutes."]}}